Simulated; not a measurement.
{"formula": "ZrMoCr", "space_group": "Imma", "property": "Bader charges", "method": {"name": "r²SCAN, with Bader's analysis of the density", "program": "our DFT code", "known_error": "In our tests on over 100 crystals, our DFT code's and VASP's mean charges of an element differed by 0.01 e in the median, and by about 0.3 e at most, in perchlorates, where our DFT code's match a calculation with all the electrons."}, "notes": ["A Bader charge is not an oxidation state: in a salt it's usually smaller, and in an alloy it also counts how the atoms share the space.", "Our own script averages the atoms' charges, and gives any maximum of the density on a bond between two like atoms of a non-metal or metalloid to those atoms.", "Electrons between the atoms, as in an electride, count as an atom's unless the density has a maximum there.", "The remaining notes are on the crystal's structure and ground state.", "r²SCAN puts the magnetic metals Cr, Fe and Co too low in energy beside many of their compounds, so one that has been made can seem unstable, most of all where that element is among its competing phases.", "r²SCAN can give a metal moments that are too large, or that the real one lacks, and can choose the wrong order."], "values": {"mean_charges_e": {"Zr": 1.32, "Mo": -1.05, "Cr": -0.27}, "mean_basin_volumes_Å3": {"Zr": 15.2, "Mo": 21.0, "Cr": 15.4}}, "structure": {"cell": {"a": 5.221, "b": 5.179, "c": 7.623}, "sites": [["Zr", "4e", 0, 0.25, 0.6249], ["Mo", "4a", 0, 0, 0], ["Cr", "4c", 0.25, 0.25, 0.25]], "relaxed_in": "r²SCAN", "starting_structure": "a calculated one from the Materials Project"}, "ground_state": {"method": "r²SCAN", "program": "our DFT code", "energy_above_hull_meV_per_atom": 71, "magnetic_order": "antiferromagnetic"}, "run_times": {"this_property": ["Our DFT code, r²SCAN single point with Bader charges (12 atoms, 480 k-points, spin-polarised): 39 s on 16 vCPUs (AMD EPYC)."]}}